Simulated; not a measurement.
{"formula": "Tl3HfSb3Se8", "space_group": "R-3m", "property": "Bader charges", "method": {"name": "r²SCAN+rVV10, with Bader's analysis of the density", "program": "our DFT code", "known_error": "In our tests on over 100 crystals, our DFT code's and VASP's mean charges of an element differed by 0.01 e in the median, and by about 0.3 e at most, in perchlorates, where our DFT code's match a calculation with all the electrons."}, "notes": ["Sites are numbered by element in the order of the structure's list, and are given only where an element's atoms differ by 0.05 e or more.", "A Bader charge is not an oxidation state: in a salt it's usually smaller, and in an alloy it also counts how the atoms share the space.", "Our own script averages the atoms' charges, and gives any maximum of the density on a bond between two like atoms of a non-metal or metalloid to those atoms.", "The values leave out spin–orbit coupling.", "The remaining notes are on the crystal's structure and ground state.", "The ground state's two gaps alone don't show whether spin–orbit coupling has inverted the bands.", "With spin–orbit coupling a gap in r²SCAN+rVV10 is usually too narrow, unless the bands are inverted, so it needn't be nearer the real one than the gap without."], "caution": "The crystal's structure or ground state is in some doubt; see the notes after the results.", "values": {"mean_charges_e": {"Tl": 0.57, "Hf": 2.07, "Sb": 1.06, "Se": -0.87}, "charges_of_unlike_sites_e": {"Se1": -0.78, "Se2": -0.9}, "mean_basin_volumes_Å3": {"Tl": 30.7, "Hf": 13.8, "Sb": 21.9, "Se": 32.0}}, "structure": {"cell": {"a": 8.14, "c": 22.873}, "sites": [["Tl", "9d", 0.5, 0, 0.5], ["Hf", "3a", 0, 0, 0], ["Sb", "9e", 0.5, 0, 0], ["Se", "6c", 0, 0, 0.2618], ["Se", "18h", 0.1581, 0.8419, 0.0672]], "relaxed_in": "r²SCAN+rVV10", "starting_structure": "a calculated one from the Alexandria database"}, "ground_state": {"method": "r²SCAN+rVV10", "program": "our DFT code", "energy_above_hull_meV_per_atom": 14, "magnetic_order": "none"}, "notes_on_the_results": {"notes": ["The basins leave out 2% of the cell, where the density is under 0.001 electrons per bohr³.", "The remaining notes are on the crystal's structure and ground state.", "In r²SCAN+rVV10, a gap as narrow as this crystal's is often half the real one, or less."]}, "run_times": {"this_property": ["Our DFT code, r²SCAN+rVV10 single point with Bader charges (15 atoms, 108 k-points): 50 s on 4 vCPUs (Intel Xeon)."]}}